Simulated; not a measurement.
{"formula": "Rb(NH3)2I", "space_group": "C2/c", "property": "band gap", "method": {"name": "HSE06, without phonons or spin–orbit coupling, but for the values that name the coupling", "program": "dft"}, "notes": ["The change that spin–orbit coupling makes to the gap is from HSE06 made self-consistent with it."], "values": {"band_gap_eV": 4.77, "gap_type": "direct", "valence_top_at": "Γ", "conduction_bottom_at": "Γ", "least_direct_gap_eV": 4.77, "band_gap_with_spin_orbit_eV": 4.52, "least_direct_gap_with_spin_orbit_eV": 4.52}, "structure": {"cell": {"a": 6.649, "b": 14.97, "c": 7.118, "beta": 121.79}, "sites": [["Rb", "4e", 0, 0.0027, 0.25], ["N", "8f", 0.1895, 0.1488, 0.604], ["H", "8f", 0.0672, 0.1975, 0.5672], ["H", "8f", 0.2249, 0.3347, 0.4748], ["H", "8f", 0.1902, 0.3447, 0.231], ["I", "4e", 0, 0.6212, 0.25]], "relaxed_in": "r²SCAN+rVV10", "starting_structure": "a calculated one from the Alexandria database"}, "ground_state": {"method": "r²SCAN+rVV10", "program": "dft", "energy_above_hull_meV_per_atom": 10, "band_gap_eV": 4.15, "band_gap_with_spin_orbit_eV": 3.93, "magnetic_order": "none"}, "notes_on_the_results": {"on_the_method": {"known_error": "In our tests on ten ionic halides to which it gave 4 to 6 eV, HSE06 was 1.1 to 2.6 eV narrower than the measured band gap."}}, "run_times": {"this_property": ["HSE06 single point with band energies (20 atoms, 20 k-points, bands at 3 k-points): 15 s on 16 vCPUs (Intel Xeon).", "HSE06 single point (20 atoms, 20 k-points): 18 s on 16 vCPUs (Intel Xeon).", "HSE06+SOC single point (20 atoms, 20 k-points): 81 s on 16 vCPUs (Intel Xeon).", "Together these used 30 vCPU-minutes."]}}